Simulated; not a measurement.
{"formula": "YSc2ZrO", "space_group": "P4/mmm", "property": "Bader charges", "method": {"name": "r²SCAN, with Bader's analysis of the density", "program": "our DFT code", "known_error": "In our tests on over 100 crystals, our DFT code's and VASP's mean charges of an element differed by 0.01 e in the median, and by about 0.3 e at most, in perchlorates, where our DFT code's match a calculation with all the electrons."}, "notes": ["Sites are numbered by element in the order of the structure's list, and are given only where an element's atoms differ by 0.05 e or more.", "A range is over the atoms of one site, which the magnetic order or its distortion makes unlike.", "A Bader charge is not an oxidation state: in a salt it's usually smaller, and in an alloy it also counts how the atoms share the space.", "Our own script averages the atoms' charges, and gives any maximum of the density on a bond between two like atoms of a non-metal or metalloid to those atoms.", "Electrons between the atoms, as in an electride, count as an atom's unless the density has a maximum there.", "The remaining notes are on the crystal's structure and ground state.", "r²SCAN can give a metal moments that are too large, or that the real one lacks, and can choose the wrong order."], "caution": "The crystal's structure or ground state is in some doubt; see the notes after the results.", "values": {"mean_charges_e": {"Y": 1.01, "Sc": 1.05, "Zr": -1.54, "O": -1.56}, "charges_of_unlike_sites_e": {"Zr": {"from": -1.6, "to": -1.49}}, "mean_basin_volumes_Å3": {"Y": 19.0, "Sc": 15.4, "Zr": 37.5, "O": 13.0}}, "structure": {"cell": {"a": 4.476, "c": 5.003}, "sites": [["Y", "1a", 0, 0, 0], ["Sc", "2e", 0, 0.5, 0.5], ["Zr", "1c", 0.5, 0.5, 0], ["O", "1b", 0, 0, 0.5]], "relaxed_in": "r²SCAN", "starting_structure": "a calculated one from the Alexandria database"}, "ground_state": {"method": "r²SCAN", "program": "our DFT code", "energy_above_hull_meV_per_atom": 123, "magnetic_order": "ferromagnetic"}, "notes_on_the_results": {"notes": ["The remaining notes are on the crystal's structure and ground state.", "In its magnetic order, a distortion shifts atoms by up to 0.07 Å, which is averaged out in the structure that is given."]}, "run_times": {"this_property": ["Our DFT code, r²SCAN single point with Bader charges (10 atoms, 432 k-points, spin-polarised): 79 s on 16 vCPUs (Intel Xeon)."]}}